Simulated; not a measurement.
{"formula": "Ga3AlP4", "space_group": "I-42m", "property": "electronic permittivity and Born charges", "method": {"name": "HSE06 perturbation theory, with the ions held, on the structure from r²SCAN", "program": "dft", "known_error": "In our tests of HSE06 on 19 crystals without moments, the electronic permittivity was typically 2% from the measured one, and at worst 35% too low."}, "notes": ["The indices and the reflectance, at normal incidence, hold well below the gap and above the vibrations, and the polarisability is by Clausius and Mossotti's relation.", "Tensors have x along a and y in the plane of a and b, and a Born tensor is that of the atom at its site's listed position, with a row for each direction of the field. An element's sites are numbered in the structure's order.", "The structure's stability wasn't tested in HSE06.", "The remaining notes are on the crystal's structure and ground state.", "The gap in r²SCAN is typically 20 to 30% too narrow, by our tests."], "structure": {"cell": {"a": 5.459, "c": 10.918}, "sites": [["Ga", "2a", 0, 0, 0], ["Ga", "4d", 0, 0.5, 0.25], ["Al", "2b", 0, 0, 0.5], ["P", "8i", 0.2502, 0.2502, 0.375]], "relaxed_in": "r²SCAN", "starting_structure": "a calculated one from the Alexandria database"}, "values": {"electronic_permittivity": 8.46, "refractive_index": 2.91, "principal_refractive_indices": [2.908, 2.908, 2.908], "birefringence": 0.0, "reflectance_below_the_gap": 0.238, "electronic_polarisability_Å3_per_formula_unit": 27.7, "electronic_permittivity_tensor": [[8.46, 0, 0], [0, 8.46, 0], [0, 0, 8.46]], "born_charges_e": [{"site": "Ga1", "mean": 2.22, "tensor": [[2.19, 0, 0], [0, 2.19, 0], [0, 0, 2.3]]}, {"site": "Ga2", "mean": 2.23, "tensor": [[2.25, -0.11, 0], [0.11, 2.25, 0], [0, 0, 2.19]]}, {"site": "Al", "mean": 2.18, "tensor": [[2.18, 0, 0], [0, 2.18, 0], [0, 0, 2.19]]}, {"site": "P", "mean": -2.21, "tensor": [[-2.21, 0.02, 0.02], [0.02, -2.21, 0.02], [0.04, 0.04, -2.21]]}]}, "ground_state": {"method": "r²SCAN", "program": "dft", "energy_above_hull_meV_per_atom": 3, "magnetic_order": "none"}, "run_times": {"this_property": ["HSE06 single point (8 atoms, 32 k-points): 12 s on 16 vCPUs (AMD EPYC).", "HSE06 DFPT permittivity and Born charges with their ground state, 2 runs (8 atoms): 2.8 min (32 k-points) and 9.2 min (5×5×5 k-mesh, 6×6×6 k-mesh for the field's response in a reduced basis, 3×3×3 k-mesh for the exact exchange in that response) on 16 vCPUs (AMD EPYC).", "Together these used 3.2 vCPU-hours."]}}